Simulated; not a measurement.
{"formula": "Bi2NiTiO6", "space_group": "P2_1/c", "property": "magnetic ordering temperature, exchange couplings and magnons", "method": {"name": "r²SCAN+U (U = 2.4 eV on Ni and 1.4 eV on Ti) fit to collinear orders' energies, with a classical Monte Carlo", "program": "The DFT code and UppASD 6.0.2", "known_error": "On oxides and fluorides with a U it was mostly too low, and came within a quarter of the measured ordering temperature for 7 of 9 in our first test but only 1 of 11 in a second, where it gave 0.1 to 2 times the measured one, and it was far too high for a ferromagnetic iodide."}, "notes": ["The couplings are from the energies of collinear orders, with the relaxed crystal held. 17 runs were made, in cells of up to 40 atoms. The k-meshes have 18 to 36 points.", "The magnons are from linear spin-wave theory without anisotropy.", "The Curie–Weiss temperature is much rougher than an ordering temperature, and can have the wrong sign where couplings compete.", "A coupling's neighbours are the number of such pairs that an atom of its first site has, on average.", "With the same couplings, quantum spins S would have mean-field and Curie–Weiss temperatures (S + 1)/S times as large as these classical ones.", "With a U the couplings and magnons may still be too strong. Classical spins order too low, which can hide that in the temperature.", "The values leave out spin–orbit coupling.", "The remaining notes are on the crystal's structure and ground state.", "In our tests on oxides of divalent Mn or Ni, the gap in r²SCAN with a U was mostly too narrow, by up to 1.8 eV.", "With spin–orbit coupling a gap in r²SCAN+U is usually too narrow, so it needn't be nearer the real one than the gap without.", "r²SCAN+U can choose the wrong magnetic order, or give one to a crystal that really has none."], "caution": "The crystal's structure or ground state is in some doubt; see the notes after the results.", "structure": {"cell": {"a": 5.427, "b": 5.673, "c": 9.455, "beta": 124.51}, "sites": [["Bi", "4e", 0.2405, 0.0498, 0.7491], ["Ni", "2a", 0, 0, 0], ["Ti", "2d", 0.5, 0, 0.5], ["O", "4e", 0.1563, 0.1886, 0.4551], ["O", "4e", 0.2675, 0.7074, 0.4515], ["O", "4e", 0.3542, 0.0294, 0.2558]], "relaxed_in": "r²SCAN+U (U = 2.4 eV on Ni and 1.4 eV on Ti)", "starting_structure": "a calculated one from the Alexandria database"}, "values": {"neel_temperature_K": 11, "mean_field_temperature_K": 16, "curie_weiss_temperature_K": -13, "model_keeps_the_order": true, "magnon_bandwidth_meV": 4.3, "fastest_magnon_speed_km_per_s": 2.8, "mean_spins_with_what_they_induce_μB": {"Ni": 2.0}, "chief_couplings": [{"pair": "Ni–Ni", "distance_Å": 5.43, "neighbours": 2, "spins": "opposed", "J_meV": -0.07}, {"pair": "Ni–Ni", "distance_Å": 5.51, "neighbours": 4, "spins": "opposed", "J_meV": 0.01}, {"pair": "Ni–Ni", "distance_Å": 5.55, "neighbours": 4, "spins": "parallel", "J_meV": 0.04}, {"pair": "Ni–Ni", "distance_Å": 5.67, "neighbours": 2, "spins": "parallel", "J_meV": 0.09}, {"pair": "Ni–Ni", "distance_Å": 7.79, "neighbours": 2, "spins": "opposed", "J_meV": -0.56}, {"pair": "Ni–Ni", "distance_Å": 7.85, "neighbours": 2, "spins": "opposed", "J_meV": -1.29}]}, "ground_state": {"method": "r²SCAN+U", "program": "dft", "energy_above_hull_meV_per_atom": 37, "magnetic_order": "antiferromagnetic"}, "notes_on_the_results": {"notes": ["They are fitted to E = −Σ J e·e over pairs of unit vectors, so a positive J favours parallel spins. There are 6 couplings, out to 7.9 Å, which take in those of longer bonds. The fit has no separate term for one bond within that reach, at 7.85 Å, so its coupling is either missing or taken in by others. The fit misses the energies by 0.01 meV per spin, where those energies span 4.0 meV per spin.", "All of one atom's couplings add up to: Ni +4.14 meV. In such a sum each counts as positive where it favours this order. In the model, parallel spins lie 3.8 meV per spin above this order, with the structure held.", "In the model this order is stable against every small turn, so no spiral, canting or other order lies lower.", "The remaining notes are on the crystal's structure and ground state.", "The ground state's band edges weren't searched for again with spin–orbit coupling, so its gap with that may be too wide."]}, "run_times": {"this_property": ["r²SCAN+U single point, 16 runs (spin-polarised): from 10 s (20 atoms, 36 k-points) to 28 s (40 atoms, 3×3×3 k-mesh) on 16 vCPUs (AMD EPYC), summing to 5.0 min.", "r²SCAN+U single point (20 atoms, 36 k-points, spin-polarised): 15 s on 4 vCPUs (AMD EPYC).", "UppASD, classical Heisenberg Monte Carlo temperature scan with the model's ground state and spin waves (4 spins and 32 couplings per cell, supercells of some thousands of spins): 22 s on 16 vCPUs (AMD EPYC).", "Together these used 87 vCPU-minutes."]}}